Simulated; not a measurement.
{"series": "Ir(CO)2* → Ir(CO)* + CO* on IrSi(011)", "what_changes": "the layer that covers the face", "about": "These values are gathered from the members' own records, and the series may have further members that aren't given here. A pair of members is compared in the methods that have both. The methods disagree on it if two put it in opposite orders, each by more than any stated margin, and it's otherwise too close to tell if one is within that margin. Signs are counted likewise. A percentage is null where the mean size is within the margin. Agreement between methods doesn't show that they're right.", "quantities": [{"quantity": "the top above the reactants, in eV", "methods_and_checks": ["Plane-wave PAW DFT. rev-vdW-DF2 made the structures and vibrations, from starts that learned potentials proposed, and r²SCAN+rVV10, optB88-vdW and RPBE are single points on those structures. optB88-vdW is close kin to rev-vdW-DF2, so their agreement shows little. RPBE has no dispersion, so it binds large fragments too weakly, to the slab and to each other. A star marks what is adsorbed. Energies are electronic, with no zero-point energy unless they say so. PET-MAD ran with D3 dispersion. A covered cell keeps its whole layer, and no barrier to getting through that is counted. Against 15 barriers of small molecules on Ru, Rh, Ir and NiAl, derived from measurements (three are those of functionals that match molecular beams, one of them RPBE), the mean absolute error was 0.41 eV (46% of the mean size) in rev-vdW-DF2, 0.50 (55%) in r²SCAN+rVV10, 0.35 (39%) in optB88-vdW and 0.16 (18%) in RPBE. On average rev-vdW-DF2 put the 7 from the gas 0.56 eV (77%) too low, the 5 splittings on the surface 0.29 eV (31%) too low and the 3 recombinations 0.28 eV (22%) too high. In rev-vdW-DF2, 29 differences between them of over 0.2 eV (0.87 on average) were 58% off, and 86% had the right sign. So rev-vdW-DF2 missed our pass mark (0.2 eV and 25%, with differences under 50% off and 85% right in sign). RPBE met it. Trends between faces are barely tested. No measured case had a halogen, a precursor or a large ligand, or was on Mo or a silicide. That check is of clean faces. Among spectators only two values were checked, water's binding among O on Ru and CO's barrier to burning among O on Rh (with 0.44 of a layer, against the measured 0.5), and the mean absolute error was 0.18 eV (20% of the mean size) in rev-vdW-DF2, 0.33 (37%) in r²SCAN+rVV10, 0.18 (21%) in optB88-vdW and 0.27 (30%) in RPBE. These are too few for a pass."], "members": [{"member": "none", "rev-vdW-DF2": 1.22, "r²SCAN+rVV10": 1.43, "optB88-vdW": 1.14, "RPBE": 1.2}, {"member": "Si*, 24 in the cell, or 15.3 a nm²", "note": "Its own record lists doubts. ", "r²SCAN+rVV10": 1.03, "optB88-vdW": 1.03, "RPBE": 0.99}]}]}